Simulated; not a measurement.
{"formula": "Ni3Si", "space_group": "Pmmn", "property": "optical response and colour of a metal", "method": {"name": "r²SCAN", "program": "dft", "known_error": "In our tests on 21 metals, its reflectance near 633 nm missed the measured one by 4 percentage points in the median, but by 19 to 28 in copper, TiN and AuAl₂, and in an earlier test by 38 in VN."}, "notes": ["The spectrum is that of independent particles, without local fields or spin–orbit coupling. The free electrons' damping isn't calculated, but taken as 0.1 eV. The transitions between bands are smeared by 0.1 eV, and their lifetimes, which would smooth peaks and dips, are left out.", "A reflectance is a flat surface's at normal incidence, and the colour is that of its mirror reflection in daylight. They and ε are means over polarisations. The film is free-standing and has that mean ε, and the sunlight is AM1.5G. The sphere is far smaller than the wavelength, and a value for a range is a mean over photon energy.", "The lowest plasmon is taken as the first energy at which ε₁ rises through zero with an ε₂ under 2, or under 5 if that zero is sharp. The strongest peak of energy loss can lie far higher. Over 8 eV ε₁ often grazes zero, so the plasmon can be many eV wide, and another zero could have counted. Its energy hasn't been tested against measurement."], "structure": {"origin_choice": 2, "cell": {"a": 3.969, "b": 4.981, "c": 4.216}, "sites": [["Ni", "2a", 0.25, 0.25, 0.1731], ["Ni", "4e", 0.25, 0.5009, 0.6792], ["Si", "2b", 0.25, 0.75, 0.1863]], "relaxed_in": "r²SCAN", "starting_structure": "a calculated one from the Alexandria database"}, "values": {"unscreened_plasma_energy_of_free_electrons_eV": 4.67, "least_unscreened_plasma_energy_over_polarisations_eV": 4.19, "polarisation_of_plasmon_and_onset": "along a", "lowest_plasmon_eV": 19.91, "interband_onset_eV": null, "reflectance_percent": {"450 nm": 53, "550 nm": 59, "633 nm": 60, "650 nm": 61}, "permittivity_at_633_nm": {"ε1": -6.3, "ε2": 18}, "interband_ε2": {"0.5 eV": 78, "0.75 eV": 50, "1 eV": 32, "1.25 eV": 29, "1.5 eV": 26, "2 eV": 18, "3 eV": 8.6, "5 eV": 8.7}, "plasmonic_quality_−ε1/ε2_at_633_nm": 0.35, "colour_CIELAB": {"L*": 81, "a*": 0, "b*": 5, "C*": 5}, "sunlight_absorbed_by_an_opaque_piece_percent": 37, "daylight_through_a_10_nm_film_percent": 27, "width_of_hyperbolic_range_eV": 0.0, "absorption_of_a_small_sphere_in_water_um2_per_um3": {"400 to 700 nm": 21, "700 to 1350 nm": 4.9}, "mean_interband_ε2_from_800_to_2500_nm": 40}, "ground_state": {"method": "r²SCAN", "program": "dft", "energy_above_hull_meV_per_atom": 34, "magnetic_order": "none"}, "notes_on_the_results": {"notes": ["The free electrons' plasma energy is 4.67 eV (5.0 along a, 4.2 along b and 4.7 along c). The plasmon is given for light polarised along a, where the crystal conducts best. That polarisation's ε₁ first rises through zero at 3.51 eV, but with an ε₂ of 5.9 that is too damped to count as a plasmon. The lowest zero that is sharp, or has little loss, is the plasmon at 19.91 eV.", "Up to 8 eV, the mean ε₂ of the transitions between bands has a local peak of 9.0 at 6.6 eV. For light polarised along a, the ε₂ of the transitions between bands is already over 1 at 0.3 eV, the lowest energy that is looked at, so no onset is given. A clear window, in which it stays under 1 just above the plasmon, is looked for only where the plasmon lies under 5 eV.", "At 633 nm, depending on the polarisation, it reflects 64% along a, 59% along b and 58% along c, a contrast of 6 points.", "Between 0.5 and 5 eV, a small sphere of it in water absorbs with its most prominent peak at 3.48 eV, where its cross-section for each volume is 48 μm² per μm³ and ε is −1.5 + 6.3i for the polarisation that absorbs most. The sphere's plasmon needs ε₁ near −3.5 and a small ε₂.", "From 3.48 eV to 3.70 eV, ε₁ is negative for one polarisation and positive for another, and that is the widest of several such stretches. But to count as hyperbolic it has to be larger in size than ε₂ in both, and no such range is 0.05 eV wide. Within that stretch it comes nearest at 3.62 eV, where ε is 0.58 + 5.8i along a, −0.63 + 5.5i along b and 0.68 + 6.4i along c.", "The remaining notes are on the crystal's structure and ground state.", "The crystal lies 34 meV per atom above another structure of this formula, one from the Materials Project in space group Pm-3m."]}, "run_times": {"this_property": ["r²SCAN single point with independent-particle optics (8 atoms, 672 k-points, 59 empty bands, k·p interpolation between the k-points): 21 min on 4 vCPUs (AMD EPYC)."]}}